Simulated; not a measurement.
{"material": "amorphous SiO₂/largely crystalline HfO₂ with an oxide layer of 50% Dy and 50% Y", "family": "dipole layers between amorphous silica and largely crystalline hafnia", "design": {"dopant": "Dy", "codopant": "Y", "share": 50}, "added_cations_1e14_per_cm2": {"Dy": 3.63, "Y": 3.63}, "method": "Learned potentials made this structure. NEP89 quenched the two films, and PET-MAD relaxed them, and then, with every mass set to 25 u, melted the middle of the stack at 5000 K, held it at 3200 K for 4.5 ps, cooled it to 1400 K in 9 ps and then to 100 K, and relaxed it. r²SCAN in our DFT code at 500 eV (PAW, Γ point, dipole correction) then relaxed it for up to 12 steps, towards 0.12 eV/Å. Atoms tagged 0 stayed where the potentials put them, and those tagged 2 moved as one body. The undoped stacks' and crystalline oxides' values were calculated beforehand in our DFT code, with the same PAW files. A threshold shift is the vacuum step of a blank, which is the same stack with a layer of HfO₂, less this stack's. The learned potential is poor for open 4f shells, so it melted Y in place of Dy, and only the DFT relaxation tells the two apart. There Dy is trivalent, with its 4f electrons held in the core, so their levels are left out of the gap.", "check_against_measurements": "This method missed its check: for six elements, differences between mean shifts were 0.32 V off, where 0.25 was allowed and predicting no change gives 0.44. That supports a large change's direction, and not its size. The other quantities are unchecked. Measured with Dy alone, in other stacks: about −0.25 V from a 1 nm cap, of which an unknown share reached the interface (Van Elshocht et al., Journal of Vacuum Science and Technology B 27, 209, 2009). Measured with Y alone, in other stacks: −0.14 V for 0.1 nm of its oxide, and −0.22 V for 0.7 nm (Zheng et al., IEEE Transactions on Electron Devices, 2022).", "limits": "There is no silicon channel, gate metal or fixed charge, and the layer was put at the interface by hand. The potentials have no explicit long-range electrostatics. PET-MAD's energies favour large dipoles more than r²SCAN's do, so it probably exaggerates differences between layers. The slab's free faces can set its gap. The melt's height is fixed by an assumed volume for each oxide, which the added thickness mostly repeats.", "note": "This is one small glass. Its step scatters from glass to glass by 0.6 to 1.2 V, depending on the layer, so only the mean of many is a prediction. A state's shares are as our DFT code divides it among the atoms, and another division would give other shares.", "caution": "Some of these results are doubtful; see the notes after them.", "zero_of_the_shifts": "The blank only adds HfO₂ to HfO₂, which should shift nothing, yet its vacuum step lies 0.26 ± 0.05 V from that of the stack with no layer, for an unknown cause. So the zero of these shifts is unsure by about that much, and those from the blank were mostly more negative than the measured ones.", "threshold_shift_of_all_cells_V": {"mean": -0.301, "standard_error": 0.07, "cells": 128, "mean_from_the_stack_with_no_layer": -0.036}, "r2SCAN": {"vacuum_step_hafnia_less_silica_eV": -0.397, "slab_gap_eV": 3.713, "highest_filled_state_shares": {"O": 0.94, "Si": 0.0, "Hf": 0.03, "Dy": 0.0, "Y": 0.02}, "lowest_empty_state_shares": {"O": 0.59, "Si": 0.06, "Hf": 0.06, "Dy": 0.08, "Y": 0.2}, "threshold_shift_V": -0.4, "largest_force_left_eV_per_angstrom": 1.204, "dopants": {"Dy": {"effective_coordination_number": 5.48, "oxygen_bond_angstrom": 2.273, "share_of_its_oxygens_on_Si": 0.4, "share_of_its_oxygens_on_Hf": 0.65}, "Y": {"effective_coordination_number": 5.24, "oxygen_bond_angstrom": 2.246, "share_of_its_oxygens_on_Si": 0.33, "share_of_its_oxygens_on_Hf": 0.67}}, "Si_O_Si_bridges": 42, "oxygens_on_one_Si": 11, "O_O_bonds": 0}, "structure_from_the_learned_potentials": {"cell_angstrom": [10.5, 10.5, 29.0], "elements": "O Si O O Si O O O Si O O O Si Si O O Si O O Si Si Si O O O O O O O Si Si O O Si O Si Si O Si O O O O O O O Si O O Si O Si O Si O Si O O O Si O O O Si O O Si Si O O O O O O Hf O O Hf O Hf O Hf O O Hf O O O O O O Hf O O Hf Hf O O Hf O Hf O O O O O O Hf Hf Hf O Hf O Hf Hf O Hf O O O O Hf O O O Hf Hf O O Hf O O O Hf O O Hf O O O Hf O O O O Dy Dy O Y O Y O Dy O O O Dy Y O O O O Y O", "tags": "11101001111001111000000001101101110011010000100011111010011010010000101122212222121121212211212111112211211111222112112211221221122212111222122111111111111111111111", "positions_angstrom": [[10.318, 8.169, 12.533], [10.017, 9.519, 11.717], [5.843, 5.982, 9.154], [5.727, 4.44, 7.266], [3.194, 7.208, 14.432], [9.86, 3.636, 5.867], [4.069, 10.345, 7.605], [5.884, 7.465, 12.304], [2.038, 0.652, 10.789], [7.028, 3.877, 9.717], [3.762, 8.742, 14.481], [3.89, 1.062, 5.263], [5.192, 7.603, 6.051], [7.276, 0.337, 12.215], [7.929, 5.195, 13.734], [3.118, 6.025, 9.248], [1.504, 6.001, 9.294], [2.062, 2.992, 5.615], [9.553, 6.292, 6.025], [6.739, 4.906, 8.424], [4.602, 10.347, 6.06], [10.162, 10.208, 6.493], [0.714, 2.523, 7.803], [4.682, 3.587, 5.179], [3.867, 2.398, 7.521], [8.826, 7.78, 17.96], [2.909, 1.121, 12.045], [0.279, 1.008, 5.695], [8.992, 2.17, 9.442], [8.402, 8.562, 9.291], [3.622, 2.554, 5.902], [1.03, 6.835, 10.633], [8.923, 10.493, 12.546], [6.076, 8.222, 10.934], [6.201, 0.14, 6.228], [4.479, 6.776, 8.894], [0.785, 6.848, 12.285], [0.927, 1.846, 10.166], [4.22, 1.172, 8.547], [3.295, 3.324, 10.451], [7.399, 4.626, 5.291], [4.439, 8.884, 5.353], [8.222, 4.952, 7.738], [5.248, 6.187, 5.256], [5.362, 1.488, 9.564], [1.017, 6.368, 7.732], [5.783, 4.693, 5.674], [9.318, 7.638, 8.36], [1.015, 4.487, 9.638], [9.248, 4.48, 13.14], [6.517, 9.796, 11.232], [1.726, 3.419, 10.613], [2.936, 0.557, 9.498], [8.778, 4.847, 6.191], [9.319, 9.419, 10.287], [7.301, 9.563, 6.73], [8.658, 9.953, 5.951], [0.983, 10.094, 11.354], [2.189, 6.964, 13.108], [10.303, 7.266, 7.116], [7.253, 1.829, 11.436], [10.142, 0.188, 8.047], [4.367, 7.405, 7.421], [8.08, 2.961, 10.548], [7.586, 9.566, 8.333], [0.325, 8.695, 6.462], [10.347, 1.604, 8.814], [0.586, 2.57, 6.187], [8.918, 3.781, 11.651], [6.732, 8.081, 6.328], [7.431, 7.663, 10.183], [4.78, 8.038, 9.945], [8.726, 9.453, 21.807], [5.227, 6.73, 22.006], [1.728, 8.205, 23.392], [4.663, 4.891, 17.71], [3.469, 1.809, 23.816], [10.474, 0.368, 22.286], [5.22, 4.201, 21.81], [10.474, 5.617, 22.293], [4.134, 2.767, 13.676], [5.229, 8.204, 23.396], [3.435, 5.414, 20.1], [4.912, 1.885, 16.578], [6.975, 0.366, 22.293], [3.606, 8.134, 19.401], [6.973, 1.806, 23.821], [0.125, 2.925, 19.698], [10.477, 9.5, 23.759], [1.725, 6.73, 22.004], [9.883, 9.541, 15.607], [8.805, 4.156, 19.601], [1.724, 1.481, 22.0], [8.73, 10.342, 18.275], [8.721, 2.953, 23.397], [1.744, 9.321, 19.629], [5.494, 2.256, 18.966], [1.196, 0.881, 14.495], [6.885, 1.097, 18.167], [1.391, 8.106, 17.973], [1.721, 2.952, 23.393], [6.98, 9.5, 23.769], [9.393, 5.005, 17.855], [3.378, 2.842, 19.906], [3.476, 7.06, 23.816], [6.892, 7.972, 19.934], [6.953, 0.119, 20.127], [5.056, 4.124, 19.599], [10.231, 1.307, 18.606], [10.456, 6.708, 18.548], [10.473, 1.805, 23.817], [3.475, 5.617, 22.291], [8.726, 6.731, 22.005], [3.489, 1.407, 18.186], [1.852, 4.028, 19.638], [8.724, 1.483, 22.004], [2.136, 2.426, 13.65], [5.874, 9.801, 17.864], [3.479, 9.502, 23.767], [10.478, 7.058, 23.82], [3.52, 0.105, 19.973], [8.601, 8.992, 19.815], [5.232, 9.451, 21.811], [5.225, 1.479, 22.007], [7.502, 0.576, 16.177], [8.728, 8.204, 23.394], [6.974, 5.616, 22.294], [1.518, 5.377, 18.033], [10.44, 5.433, 20.188], [3.474, 0.367, 22.29], [6.964, 4.248, 23.771], [1.731, 9.452, 21.806], [10.438, 8.067, 20.05], [5.221, 2.954, 23.395], [6.953, 4.887, 20.015], [10.463, 0.074, 20.232], [5.328, 9.148, 19.728], [8.715, 4.203, 21.812], [6.979, 7.056, 23.821], [1.721, 4.201, 21.81], [8.247, 9.144, 16.565], [10.467, 4.248, 23.767], [3.47, 4.252, 23.768], [8.315, 2.393, 18.796], [3.461, 10.342, 16.774], [1.719, 9.478, 15.958], [3.263, 6.656, 17.855], [10.397, 5.623, 12.832], [4.22, 3.795, 15.725], [9.814, 3.365, 14.22], [0.483, 3.918, 16.47], [4.376, 6.047, 14.643], [9.475, 1.153, 14.839], [2.154, 3.79, 15.114], [10.115, 1.977, 16.707], [6.818, 8.393, 15.409], [4.802, 2.23, 11.54], [5.29, 10.293, 15.476], [1.287, 3.418, 12.144], [2.155, 2.87, 17.719], [6.452, 0.573, 13.542], [2.283, 7.165, 15.785], [6.44, 6.7, 14.111], [1.474, 0.281, 18.213]]}, "structure_after_r2SCAN": {"cell_angstrom": [10.5, 10.5, 29.0], "elements": "O Si O O Si O O O Si O O O Si Si O O Si O O Si Si Si O O O O O O O Si Si O O Si O Si Si O Si O O O O O O O Si O O Si O Si O Si O Si O O O Si O O O Si O O Si Si O O O O O O Hf O O Hf O Hf O Hf O O Hf O O O O O O Hf O O Hf Hf O O Hf O Hf O O O O O O Hf Hf Hf O Hf O Hf Hf O Hf O O O O Hf O O O Hf Hf O O Hf O O O Hf O O Hf O O O Hf O O O O Dy Dy O Y O Y O Dy O O O Dy Y O O O O Y O", "tags": "11101001111001111000000001101101110011010000100011111010011010010000101122212222121121212211212111112211211111222112112211221221122212111222122111111111111111111111", "positions_angstrom": [[10.234, 8.225, 12.489], [9.956, 9.577, 11.685], [5.858, 6.009, 9.132], [5.727, 4.44, 7.266], [3.121, 7.473, 14.282], [9.86, 3.636, 5.867], [4.069, 10.345, 7.605], [5.754, 7.596, 12.216], [2.022, 0.666, 10.786], [6.97, 3.877, 9.675], [3.701, 8.985, 14.244], [3.89, 1.062, 5.263], [5.192, 7.603, 6.051], [7.178, 0.38, 11.995], [7.827, 5.403, 13.458], [3.125, 6.011, 9.25], [1.508, 6.022, 9.287], [2.062, 2.992, 5.615], [9.553, 6.292, 6.025], [6.739, 4.906, 8.424], [4.602, 10.347, 6.06], [10.162, 10.208, 6.493], [0.714, 2.523, 7.803], [4.682, 3.587, 5.179], [3.867, 2.398, 7.521], [8.402, 7.996, 17.651], [2.899, 1.095, 12.05], [0.279, 1.008, 5.695], [8.979, 2.219, 9.338], [8.395, 8.554, 9.283], [3.622, 2.554, 5.902], [1.007, 6.949, 10.538], [8.773, 10.504, 12.445], [6.044, 8.262, 10.83], [6.201, 0.14, 6.228], [4.479, 6.776, 8.894], [0.75, 6.96, 12.18], [0.896, 1.871, 10.183], [4.22, 1.172, 8.547], [3.275, 3.29, 10.447], [7.399, 4.626, 5.291], [4.439, 8.884, 5.353], [8.222, 4.952, 7.738], [5.248, 6.187, 5.256], [5.36, 1.483, 9.559], [1.017, 6.368, 7.732], [5.783, 4.693, 5.674], [9.318, 7.638, 8.36], [1.009, 4.527, 9.697], [9.155, 4.659, 12.945], [6.509, 9.83, 10.994], [1.718, 3.439, 10.653], [2.903, 0.576, 9.48], [8.778, 4.847, 6.191], [9.308, 9.446, 10.238], [7.301, 9.563, 6.73], [8.658, 9.953, 5.951], [0.928, 10.13, 11.323], [2.15, 7.109, 12.967], [10.303, 7.266, 7.116], [7.304, 1.883, 11.311], [10.142, 0.188, 8.047], [4.367, 7.405, 7.421], [8.089, 3.016, 10.442], [7.586, 9.566, 8.333], [0.325, 8.695, 6.462], [10.347, 1.604, 8.814], [0.586, 2.57, 6.187], [8.924, 3.891, 11.487], [6.732, 8.081, 6.328], [7.424, 7.648, 10.17], [4.75, 8.08, 9.862], [8.21, 9.697, 21.479], [4.711, 6.974, 21.678], [1.211, 8.448, 23.064], [4.18, 4.981, 17.448], [2.952, 2.052, 23.487], [9.957, 0.612, 21.957], [4.704, 4.444, 21.481], [9.957, 5.86, 21.964], [4.08, 2.819, 13.588], [4.713, 8.447, 23.068], [2.92, 5.62, 19.775], [5.183, 2.278, 16.261], [6.458, 0.61, 21.965], [3.132, 8.408, 19.092], [6.456, 2.05, 23.493], [-0.509, 3.127, 19.666], [9.961, 9.743, 23.431], [1.208, 6.973, 21.676], [9.656, 9.706, 15.293], [8.292, 4.35, 19.289], [1.207, 1.724, 21.672], [8.305, 10.604, 17.932], [8.205, 3.196, 23.068], [1.204, 9.423, 19.327], [4.936, 2.388, 18.715], [0.788, 0.945, 14.163], [6.429, 1.422, 17.721], [0.955, 8.142, 17.702], [1.205, 3.196, 23.065], [6.464, 9.743, 23.441], [8.935, 5.167, 17.515], [2.852, 3.088, 19.571], [2.96, 7.304, 23.487], [6.403, 8.247, 19.475], [6.484, 0.355, 19.8], [4.553, 4.284, 19.329], [9.926, 1.622, 18.303], [9.962, 6.874, 18.226], [9.957, 2.049, 23.489], [2.958, 5.86, 21.962], [8.21, 6.974, 21.677], [2.981, 1.62, 18.03], [1.227, 4.213, 19.396], [8.207, 1.727, 21.675], [2.081, 2.365, 13.689], [5.132, 10.249, 17.532], [2.963, 9.746, 23.439], [9.962, 7.301, 23.492], [2.948, 0.38, 19.623], [8.127, 9.28, 19.464], [4.716, 9.694, 21.482], [4.708, 1.723, 21.679], [7.215, 0.714, 15.758], [8.212, 8.447, 23.065], [6.458, 5.859, 21.966], [1.051, 5.472, 17.712], [9.943, 5.654, 19.863], [2.958, 0.61, 21.962], [6.448, 4.492, 23.442], [1.214, 9.695, 21.478], [9.943, 8.278, 19.732], [4.705, 3.198, 23.067], [6.435, 5.097, 19.691], [10.019, 0.31, 19.878], [4.877, 9.452, 19.39], [8.199, 4.446, 21.484], [6.462, 7.3, 23.493], [1.205, 4.445, 21.482], [8.019, 9.388, 16.234], [9.95, 4.492, 23.438], [2.954, 4.495, 23.439], [7.879, 2.632, 18.408], [2.973, 11.316, 16.038], [1.388, 9.806, 15.773], [2.814, 6.768, 17.675], [10.385, 5.705, 12.687], [4.205, 4.025, 15.456], [9.609, 3.566, 14.066], [0.09, 4.056, 16.157], [4.261, 6.266, 14.502], [9.134, 1.349, 14.526], [2.061, 3.694, 15.187], [9.613, 2.171, 16.367], [6.566, 8.629, 15.155], [4.802, 2.22, 11.576], [5.034, 10.673, 15.104], [1.301, 3.418, 12.194], [1.133, 2.74, 17.828], [6.149, 0.756, 13.156], [2.175, 7.501, 15.602], [6.339, 6.874, 14.011], [1.012, 0.215, 17.774]]}, "notes_on_the_results": {"known_limit": "Where our DFT code holds a lanthanide's 4f shell in the core, it uses pslibrary's PAW files with an added f projector. That projector was set by agreement with VASP, so a repeat in VASP isn't wholly independent. "}, "run_times": ["melt and quench of 2 cells with the learned potential PET-MAD, 64 runs (164 atoms): 2,441 to 5,552 s each on 4 vCPUs (AMD EPYC, Intel Xeon).", "r²SCAN relaxation in our DFT code, 128 runs (164 atoms): 108 to 2,228 s each on 16 vCPUs (AMD EPYC, Intel Xeon).", "HSE06 single point in our DFT code, 4 runs (164 atoms): 458 to 1,429 s each on 16 vCPUs (AMD EPYC, Intel Xeon)."]}